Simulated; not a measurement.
{"formula": "CaAg2MgF6", "space_group": "P2_1/c", "property": "lattice thermal conductivity", "of": {"temperature_K": 600}, "method": {"name": "the phonons' Boltzmann equation with three-phonon, four-phonon and isotope scattering, and wave-like tunnelling between branches, on forces from r²SCAN", "program": "The DFT code, phono3py 4.13 and FourPhonon 1.3, with our own scripts for the force constants", "known_error": "In our tests near 300 K, some in PBEsol, crystals that were too anharmonic for this method or had imaginary modes came out at 0.3 to 4 times the measured value."}, "notes": ["Ca and Mg are ordered here on sites with like surroundings, over which a real sample may mix them at random. The conductivity is the ordered model's. Scattering by disorder is left out, so the disordered alloy's may be several times lower, above all where it mixes unlike masses.", "An element's sites are numbered in the order in which the structure lists them.", "Wavevectors q are in the reciprocal axes of the conventional cell.", "The remaining notes are on the crystal's structure and ground state.", "r²SCAN puts Cu's and Ag's filled d levels too high, so such a compound's gap is typically 1 to 2 eV too narrow, and can close."], "caution": "Some of these results are doubtful; see the notes after them.", "values": {"conductivity_W_per_m_K": null}, "structure": {"cell": {"a": 5.703, "b": 5.812, "c": 9.879, "beta": 124.78}, "sites": [["Ag", "4e", 0.2645, 0.0446, 0.7503], ["Ca", "2a", 0, 0, 0], ["Mg", "2d", 0.5, 0, 0.5], ["F", "4e", 0.1645, 0.0345, 0.2668], ["F", "4e", 0.2759, 0.6937, 0.0524], ["F", "4e", 0.3682, 0.2223, 0.0569]], "relaxed_in": "r²SCAN", "starting_structure": "a calculated one from the Alexandria database"}, "ground_state": {"method": "r²SCAN", "program": "dft", "energy_above_hull_meV_per_atom": 37, "magnetic_order": "none"}, "notes_on_the_results": {"notes": ["The conductivity isn't settled, since in displacements as large as thermal motion's at 600 K the cubic forces are 35.9% of the harmonic ones, and we trust force constants of the lattice at rest only up to 30%. The fitted force constants give no imaginary phonon.", "Its phonons' widths are on average 33.9% of their frequencies, counting none as over 100%, where we trust this perturbation theory only up to 8%. Without four-phonon scattering, whose calculated rates are unsure once they are so high, the mean width would be 17.2%. The solution itself came to 0.91 W/(m K), as a mean over directions. That and the figures below may be far off, and count as no values. In our tests, crystals that were too anharmonic mostly came out at 0.4 to 0.9 times their measured conductivities, but CuI at 4 times. The force constants were fitted to the forces in 70 randomly displaced supercells, with Born charges found by perturbation theory with r²SCAN.", "By direction, the solution came to 0.92 W/(m K) along a, 0.91 along b and 0.91 along c.", "The heat capacity is 2.98 MJ/(m³ K). In displacements as large as classical thermal motion's, the cubic forces are 36% of the harmonic ones. The strongest bonds set that figure, which says little of a loosely held atom. Over all the modes, most of which carry little heat, the phonons' widths are on average 33.9% of their frequencies, and would be 17.2% without four-phonon scattering. Four-phonon collisions make 37% of the scattering of those that carry the heat.", "Half of the heat is carried by phonons below 182 cm⁻¹, and nine tenths below 379, in a spectrum that reaches 521. Half is carried by free paths of over 0.36 nm, in modes that hold 4.7% of the heat capacity. Half is carried by phonons that are faster than 1.9 km/s, and half by those that live longer than 0.17 ps. These medians follow whichever modes still carry the heat, so more scattering can raise them.", "By frequency, in steps of 50 cm⁻¹ from zero, the shares of the heat are 35, 6, 5, 7, 5, 6, 17, 13, 1 and 5%. By branch, counted from the lowest at each wavevector, the first 6 carry 14, 12, 10, 1, 0 and 0%, and the other 54 together 63%.", "These are the 8 modes with the largest shares of the heat on this mesh of 315 wavevectors, each with its number of equivalent wavevectors, its frequency, speed and lifetime, and their joint share: branch 1 at q = (0, 1/7, 0), ×2, 18 cm⁻¹, 2.1 km/s, 6.9 ps, 2.8%; branch 3 at q = (0, 1/7, 0), ×2, 38 cm⁻¹, 4.1 km/s, 1.7 ps, 2.5%; branch 2 at q = (0, 0, 1/5), ×2, 19 cm⁻¹, 2.2 km/s, 6.2 ps, 2.5%; branch 3 at q = (1/9, 0, −1/5), ×2, 35 cm⁻¹, 4.3 km/s, 1.4 ps, 2.0%; branch 1 at q = (1/9, 1/7, −1/5), ×4, 23 cm⁻¹, 2.0 km/s, 2.8 ps, 1.6%; branch 1 at q = (1/9, 1/7, 0), ×4, 22 cm⁻¹, 1.8 km/s, 3.5 ps, 1.6%; branch 2 at q = (1/9, 1/7, 0), ×4, 24 cm⁻¹, 2.0 km/s, 2.3 ps, 1.3%; branch 2 at q = (0, 1/7, 0), ×2, 21 cm⁻¹, 2.4 km/s, 2.4 ps, 1.2%. The modes nearest Γ also stand for the longer waves that the mesh misses, so their shares, and those of the lowest frequencies, depend on the mesh. The four-phonon rates are sampled at random, so the lifetime and share of a mode that is scattered mostly that way can be far off.", "It would be 18% higher without four-phonon scattering, the same with one isotope of each element, and the same by relaxation times, which treat every collision as resisting the flow. Tunnelling between modes gives 76% of it, or 0.69 W/(m K), which is left out of the shares of the heat above. Our own correction for the longest sound waves, which phono3py's mesh samples poorly, gives 2% of the conductivity. In grains of 100 nm, whose walls scatter every phonon, it is 0.90 W/(m K), or 99% as much. That includes 0.69 W/(m K) of tunnelling, which was calculated again with the walls' scattering added to the modes' widths. Of the heat in those grains, tunnelling aside, half is carried below 190 cm⁻¹ and nine tenths below 380, and the lowest three branches carry 35%. Tunnelling isn't calculated again for the mean values without four-phonon scattering and with one isotope of each element, but is held at 0.69 W/(m K).", "By the fitted force constants, the lowest optical mode at Γ is 51 cm⁻¹, with 60% of its kinetic energy on F (29% on F2 and 26% on F3) and 40% on Ag; and the lowest mode of the waves that double the cell, at q = (1/2, 0, 0), is 38 cm⁻¹, with 64% of its kinetic energy on Ag and 30% on F (13% on F3 and 12% on F1). Under 40 cm⁻¹ the fit can be off by tens of cm⁻¹, and can hide a weak instability. A mode can be low because its atoms are heavy, so these shares needn't show which atom is held most loosely.", "At 600 K its phonons are strongly damped. Heat then also shifts their frequencies, which is left out, and can change the value by a third or more.", "A separate calculation of its harmonic spectrum, by frozen waves, found no imaginary mode at its own wavevectors."]}, "run_times": {"this_property": ["Drawing of randomly displaced supercells: 2 s on 4 vCPUs (AMD EPYC).", "r²SCAN single point, 74 runs: from 6 s (80 atoms, 4 k-points) to 63 s (100 atoms, 9 k-points) on 16 vCPUs, summing to 18 min.", "r²SCAN DFPT permittivity and Born charges with their ground state (20 atoms, 60 k-points, further k-points of its own for the field's response): 46 s on 16 vCPUs (AMD EPYC).", "phono3py and FourPhonon, phonon Boltzmann transport with three-phonon scattering and randomly sampled four-phonon processes, after a fit of force constants to given forces (20 atoms, 315 three-phonon q-points): 10 min on 16 vCPUs (AMD EPYC).", "Together these used 7.8 vCPU-hours."]}}